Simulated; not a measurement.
{"series": "infrared bands: on α-cristobalite SiO₂(101) with 4.9 single silanols per nm²: a precursor of Si binds at O–H and loses NMe₂ as HNMe₂", "what_changes": "the rest of the precursor", "about": "These values are gathered from the members' own records, and the series may have further members that aren't given here. A pair of members is compared in the methods that have both. The methods disagree on it if two put it in opposite orders, each by more than any stated margin, and it's otherwise too close to tell if one is within that margin. Signs are counted likewise. A percentage is null where the mean size is within the margin. Agreement between methods doesn't show that they're right.", "quantities": [{"quantity": "the harmonic wavenumber of the mean C–H stretch of CH₃ on M, after the step, in cm⁻¹", "methods_and_checks": ["Plane-wave PAW DFT on slabs in VASP 6.6.1, with each method's force constants at its own minimum, for the atoms around the named group alone. In the quantity's name, M stands for an added group's central atom, A for one of the face's own atoms other than C, N, O or a chalcogen, and Hal for a halogen. A mean is over r²SCAN+rVV10's modes of that motion, by our code's assignment, whatever their phase or intensity, so neither it nor a highest mode need be where a member's band peaks. The other methods' modes are matched to those. Anharmonicity, which these values lack, lowers a stretch of H by about 4%, or more if it's hydrogen-bonded. Against 27 measured bands of groups on oxides and nitrides, mostly as powders or films, r²SCAN+rVV10's wavenumbers (with anharmonicity for stretches of H, and otherwise harmonic) are a median 1.5% off, or 27 cm⁻¹, with 11 too high. 25 are within 6%, and the worst is 9% off. Of 24 differences of 20 cm⁻¹ or more between like bands, 19 have the right sign, and their median error is 60%. 2 more measured bands couldn't be matched with a calculated one. 1 hadn't finished, and couldn't turn the verdict. That missed our marks, which were a median of 2.5%, nine in ten within 6%, four signs in five, and differences to 50%."], "members": [{"member": "SiMe₂(NMe₂)₂", "note": "Here it's the mean C–H stretch of CH₃ on Si.", "r²SCAN+rVV10": 3072.0, "rev-vdW-DF2": 2990.0, "PBEsol": 3011.0}, {"member": "SiMe₃(NMe₂)", "note": "Here it's the mean C–H stretch of CH₃ on Si.", "r²SCAN+rVV10": 3065.0, "rev-vdW-DF2": 2986.0, "PBEsol": 3005.0, "HSE06-D3(BJ)": 3095.0}], "agreement": {"margin": 10.0, "all methods": {"on_each_member's_sign": {"agree": 2, "disagree": 0}, "on_each_pair's_order": {"agree": 0, "disagree": 0, "too_close_to_tell": 1}}, "rev-vdW-DF2 against r²SCAN+rVV10": {"on_each_member's_sign": {"agree": 2, "disagree": 0}, "on_each_pair's_order": {"agree": 0, "disagree": 0, "too_close_to_tell": 1}, "mean_difference": -80.5, "mean_absolute_difference_as_percent_of_the_mean_size": 2.6, "mean_absolute_difference_in_changes_between_members_as_percent_of_their_mean_size": null}, "PBEsol against r²SCAN+rVV10": {"on_each_member's_sign": {"agree": 2, "disagree": 0}, "on_each_pair's_order": {"agree": 0, "disagree": 0, "too_close_to_tell": 1}, "mean_difference": -60.5, "mean_absolute_difference_as_percent_of_the_mean_size": 2.0, "mean_absolute_difference_in_changes_between_members_as_percent_of_their_mean_size": null}}}, {"quantity": "the harmonic wavenumber of the mean umbrella of CH₃ on M, after the step, in cm⁻¹", "methods_and_checks": ["Plane-wave PAW DFT on slabs in VASP 6.6.1, with each method's force constants at its own minimum, for the atoms around the named group alone. In the quantity's name, M stands for an added group's central atom, A for one of the face's own atoms other than C, N, O or a chalcogen, and Hal for a halogen. A mean is over r²SCAN+rVV10's modes of that motion, by our code's assignment, whatever their phase or intensity, so neither it nor a highest mode need be where a member's band peaks. The other methods' modes are matched to those. Anharmonicity, which these values lack, lowers a stretch of H by about 4%, or more if it's hydrogen-bonded. Against 27 measured bands of groups on oxides and nitrides, mostly as powders or films, r²SCAN+rVV10's wavenumbers (with anharmonicity for stretches of H, and otherwise harmonic) are a median 1.5% off, or 27 cm⁻¹, with 11 too high. 25 are within 6%, and the worst is 9% off. Of 24 differences of 20 cm⁻¹ or more between like bands, 19 have the right sign, and their median error is 60%. 2 more measured bands couldn't be matched with a calculated one. 1 hadn't finished, and couldn't turn the verdict. That missed our marks, which were a median of 2.5%, nine in ten within 6%, four signs in five, and differences to 50%."], "members": [{"member": "SiMe₂(NMe₂)₂", "note": "Here it's the mean umbrella of CH₃ on Si.", "r²SCAN+rVV10": 1276.0, "rev-vdW-DF2": 1248.0, "PBEsol": 1239.0}, {"member": "SiMe₃(NMe₂)", "note": "Here it's the mean umbrella of CH₃ on Si.", "r²SCAN+rVV10": 1270.0, "rev-vdW-DF2": 1240.0, "PBEsol": 1211.0, "HSE06-D3(BJ)": 1276.0}], "agreement": {"margin": 10.0, "all methods": {"on_each_member's_sign": {"agree": 2, "disagree": 0}, "on_each_pair's_order": {"agree": 0, "disagree": 0, "too_close_to_tell": 1}}, "rev-vdW-DF2 against r²SCAN+rVV10": {"on_each_member's_sign": {"agree": 2, "disagree": 0}, "on_each_pair's_order": {"agree": 0, "disagree": 0, "too_close_to_tell": 1}, "mean_difference": -29.0, "mean_absolute_difference_as_percent_of_the_mean_size": 2.3, "mean_absolute_difference_in_changes_between_members_as_percent_of_their_mean_size": null}, "PBEsol against r²SCAN+rVV10": {"on_each_member's_sign": {"agree": 2, "disagree": 0}, "on_each_pair's_order": {"agree": 0, "disagree": 0, "too_close_to_tell": 1}, "mean_difference": -48.0, "mean_absolute_difference_as_percent_of_the_mean_size": 3.8, "mean_absolute_difference_in_changes_between_members_as_percent_of_their_mean_size": null}}}, {"quantity": "the harmonic wavenumber of the highest heavy-atom stretch of O on A and M, after the step, in cm⁻¹", "methods_and_checks": ["Plane-wave PAW DFT on slabs in VASP 6.6.1, with each method's force constants at its own minimum, for the atoms around the named group alone. In the quantity's name, M stands for an added group's central atom, A for one of the face's own atoms other than C, N, O or a chalcogen, and Hal for a halogen. A mean is over r²SCAN+rVV10's modes of that motion, by our code's assignment, whatever their phase or intensity, so neither it nor a highest mode need be where a member's band peaks. The other methods' modes are matched to those. Anharmonicity, which these values lack, lowers a stretch of H by about 4%, or more if it's hydrogen-bonded. Against 27 measured bands of groups on oxides and nitrides, mostly as powders or films, r²SCAN+rVV10's wavenumbers (with anharmonicity for stretches of H, and otherwise harmonic) are a median 1.5% off, or 27 cm⁻¹, with 11 too high. 25 are within 6%, and the worst is 9% off. Of 24 differences of 20 cm⁻¹ or more between like bands, 19 have the right sign, and their median error is 60%. 2 more measured bands couldn't be matched with a calculated one. 1 hadn't finished, and couldn't turn the verdict. That missed our marks, which were a median of 2.5%, nine in ten within 6%, four signs in five, and differences to 50%."], "members": [{"member": "SiMe₂(NMe₂)₂", "note": "Here it's the highest heavy-atom stretch of O on two Si.", "r²SCAN+rVV10": 1107.0, "rev-vdW-DF2": 1069.0, "PBEsol": 1082.0}, {"member": "SiMe₃(NMe₂)", "note": "Here it's the highest heavy-atom stretch of O on two Si.", "r²SCAN+rVV10": 1083.0, "rev-vdW-DF2": 1046.0, "PBEsol": 1066.0, "HSE06-D3(BJ)": 1106.0}], "agreement": {"margin": 10.0, "all methods": {"on_each_member's_sign": {"agree": 2, "disagree": 0}, "on_each_pair's_order": {"agree": 1, "disagree": 0}}, "rev-vdW-DF2 against r²SCAN+rVV10": {"on_each_member's_sign": {"agree": 2, "disagree": 0}, "on_each_pair's_order": {"agree": 1, "disagree": 0}, "mean_difference": -37.5, "mean_absolute_difference_as_percent_of_the_mean_size": 3.4, "mean_absolute_difference_in_changes_between_members_as_percent_of_their_mean_size": 4.2}, "PBEsol against r²SCAN+rVV10": {"on_each_member's_sign": {"agree": 2, "disagree": 0}, "on_each_pair's_order": {"agree": 1, "disagree": 0}, "mean_difference": -21.0, "mean_absolute_difference_as_percent_of_the_mean_size": 1.9, "mean_absolute_difference_in_changes_between_members_as_percent_of_their_mean_size": 33.3}}}]}